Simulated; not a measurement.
{"formula": "Li2ScSbO", "space_group": "P4/mmm", "property": "band gap", "method": {"name": "HSE06, without phonons or spin–orbit coupling, but for the values that name the coupling", "program": "dft", "known_error": "In our tests HSE06 closed several narrow gaps, of up to 0.3 eV, and an optical one of 0.75 eV. A zero can also be false where the real crystal has a lower symmetry."}, "notes": ["The calculation keeps the crystal's symmetry, so it could miss a gap that needs orbitals or charges to order, or atoms to pair."], "values": {"band_gap_eV": 0.0, "band_gap_with_spin_orbit_eV": 0.0}, "structure": {"cell": {"a": 4.193, "c": 4.246}, "sites": [["Li", "2e", 0, 0.5, 0.5], ["Sc", "1a", 0, 0, 0], ["Sb", "1c", 0.5, 0.5, 0], ["O", "1b", 0, 0, 0.5]], "relaxed_in": "r²SCAN", "starting_structure": "a calculated one from the Alexandria database"}, "ground_state": {"method": "r²SCAN", "program": "dft", "energy_above_hull_meV_per_atom": 61, "band_gap_eV": 0.0, "band_gap_with_spin_orbit_eV": 0.0, "magnetic_order": "none"}, "notes_on_the_results": {"notes": ["When HSE06 is made self-consistent with spin–orbit coupling, there is still no gap."]}, "run_times": {"this_property": ["HSE06 single point with band energies (5 atoms, 250 k-points, bands at 3 k-points): 10 s on 16 vCPUs (Intel Xeon).", "r²SCAN+SOC single point with band energies (5 atoms, 360 k-points, with a search for the band edges over many further k-points): 6 s on 16 vCPUs (Intel Xeon).", "HSE06+SOC single point with band energies (5 atoms, 250 k-points, bands at 3 k-points): 98 s on 16 vCPUs (Intel Xeon).", "Together these used 30 vCPU-minutes."]}}